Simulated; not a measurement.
{"formula": "SnS", "space_group": "Cmcm", "property": "point defect", "of": {"defect": "interstitial H"}, "method": {"name": "HSE06 supercell at one k-point, with the atoms held where r²SCAN+rVV10 left them after a search in PBEsol, and corrected for its size", "program": "VASP 6.6.1, with our DFT code for the band gap and the permittivities, and pydefect 0.10.1 for the correction", "known_error": "Hydrogen's levels were 0.09 eV from measured ones on average in eight semiconductors."}, "notes": ["Only the nearest neighbours are listed, so longer bonds may be left out.", "A shallow level's depth isn't the hybrid's own, since the model takes its mass and permittivity from the study in r²SCAN.", "The remaining notes are on the crystal's structure and ground state.", "A real form can lie above another if it is made at high pressure or temperature. DFT can also misrank two forms, as r²SCAN puts rutile above anatase, and hcp Co above bcc."], "caution": "Some of these results are doubtful; see the notes after them.", "structure": {"cell": {"a": 4.062, "b": 11.565, "c": 4.063}, "sites": [["Sn", "4c", 0, 0.1251, 0.25], ["S", "4c", 0, 0.3476, 0.25]], "relaxed_in": "r²SCAN+rVV10", "starting_structure": "a calculated one from the Materials Project"}, "values": {"host_band_gap_eV": 0.56, "stable_charges": [1, 0], "transition_levels": [{"charges": "+1/0", "above_valence_band_eV": 0.56, "below_conduction_band_eV": 0.0, "kind": "shallow donor"}]}, "ground_state": {"method": "r²SCAN+rVV10", "program": "our DFT code", "energy_above_hull_meV_per_atom": 23, "magnetic_order": "none"}, "notes_on_the_results": {"notes": ["By its imaginary polar vibration the perfect crystal would distort at 0 K, and these numbers are for the undistorted form.", "Charges from +1 to −1 were calculated, in a supercell of 48 atoms whose images lie 11.6 Å apart. There, at one mean-value k-point, away from Γ, VASP relaxed twelve defect structures with PBEsol, and then, with r²SCAN+rVV10, the best at each charge that the defect held. A relaxation stops, often at its first step in the second functional, once it is predicted to gain under 4 meV more in the first or 8 meV in the second, and that gain is counted. One that runs out of steps may have up to 50 meV left. The size correction (after Kumagai and Oba) uses a static permittivity taken as 20 to over 200 by axis. In our DFT code's perturbation theory with r²SCAN a polar vibration is imaginary, at 97i cm⁻¹, so the crystal has no static permittivity of its own, and that vibration is taken as real and very soft.", "VASP then ran HSE06 on three of the defect's structures and on the perfect cell, with the atoms held. Those are the states that were stable in r²SCAN or might become so, and the hybrid hasn't tested any other charge. The valence-band top is the perfect cell's highest level, moved by r²SCAN's step from its k-point to the true top, and the gap of 0.6 eV is HSE06's by our DFT code. These values leave out spin–orbit coupling, which narrows the ground state's gap by 0.02 eV.", "As the Fermi level rises through the gap, the defect's charge goes from +1 to 0. (+1/0) is shallow: no deeper state of its electron was found, and a hydrogen-like model with a calculated band mass of 0.22 free-electron masses binds it by under 0.01 eV. No negative state was found to be stable in the gap (though the crossing (+1/−1) lies only 0.10 eV inside the conduction band).", "Counting from the valence-band top, the study from r²SCAN+rVV10's energies, in the same gap, has (+1/−1) at 0.56 eV.", "At a charge of +1, it has 1 S at 1.36 Å.", "The remaining notes are on the crystal's structure and ground state.", "The crystal lies 23 meV per atom above another structure of this formula, a measured one (COD 8104281) in space group Pnma.", "In r²SCAN+rVV10, a gap as narrow as this crystal's is often half the real one, or less."]}, "run_times": {"this_property": ["Our DFT code, r²SCAN single point, 2 runs (4 atoms): 3 s (120 k-points) and 7 s (400 k-points) on 4 vCPUs (AMD EPYC).", "Our DFT code, r²SCAN single point with band energies, 5 runs (4 atoms): from 5 s (240 k-points, bands at 10 k-points) to 8 s (240 k-points, bands at 239 k-points) on 4 vCPUs (AMD EPYC), summing to 30 s.", "Our DFT code, HSE06 single point with band energies (4 atoms, 300 k-points, bands at 5 k-points): 54 s on 16 vCPUs (Intel Xeon).", "Our DFT code, r²SCAN DFPT Γ-point phonons, permittivity and Born charges with their ground state (4 atoms, 240 k-points, 750-point k-mesh for the density and further k-points of its own for the field's response): 36 s on 16 vCPUs (AMD EPYC).", "pydefect, finite-size charge corrections, 14 runs: 2 to 3 s each on 4 vCPUs (AMD EPYC), summing to 35 s.", "Its runs, timed or not, include those on the perfect crystal, and the semilocal search for the defect's structures."]}}